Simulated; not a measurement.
{"formula": "Gd2NF3", "space_group": "Ibam", "property": "magnetic ordering temperature, exchange couplings and magnons", "method": {"name": "r²SCAN fit to collinear orders' energies, with a classical Monte Carlo", "program": "The DFT code and UppASD 6.0.2", "known_error": "Our tests had too few crystals with such spins to give its error."}, "notes": ["The couplings are from the energies of collinear orders, with the relaxed crystal held. 13 runs were made, in cells of up to 24 atoms. The k-meshes have 30 to 72 points.", "The magnons are from linear spin-wave theory without anisotropy.", "The Curie–Weiss temperature is much rougher than an ordering temperature, and can have the wrong sign where couplings compete.", "A coupling's neighbours are the number of such pairs that an atom of its first site has, on average.", "With the same couplings, quantum spins S would have mean-field and Curie–Weiss temperatures (S + 1)/S times as large as these classical ones.", "The model leaves out the spins' dipolar energy, which matters where they order at a few kelvin.", "The remaining notes are on the crystal's structure and ground state.", "The gap of a halide in r²SCAN is typically 25 to 35% too narrow, by our tests.", "r²SCAN can choose the wrong magnetic order, or give one to a crystal that really has none."], "structure": {"cell": {"a": 5.804, "b": 10.983, "c": 5.824}, "sites": [["Gd", "8j", 0.2259, 0.1003, 0], ["N", "4a", 0, 0, 0.25], ["F", "4b", 0.5, 0, 0.25], ["F", "8j", 0.0851, 0.2884, 0]], "relaxed_in": "r²SCAN", "starting_structure": "a calculated one, made by putting other elements into a structure from the Materials Project or the Crystallography Open Database and relaxing it with the learned potential PET-OMat"}, "values": {"neel_temperature_K": 4.1, "mean_field_temperature_K": 9.0, "curie_weiss_temperature_K": -10, "model_keeps_the_order": true, "magnon_bandwidth_meV": 0.6, "fastest_magnon_speed_km_per_s": 0.19, "slowest_magnon_speed_km_per_s": 0.12, "mean_spins_with_what_they_induce_μB": {"Gd": 7.0}, "chief_couplings": [{"pair": "Gd–Gd", "distance_Å": 3.43, "neighbours": 1, "spins": "opposed", "J_meV": -1.39}, {"pair": "Gd–Gd", "distance_Å": 3.65, "neighbours": 2, "spins": "opposed", "J_meV": -0.44}, {"pair": "Gd–Gd", "distance_Å": 3.87, "neighbours": 1, "spins": "opposed", "J_meV": -0.13}, {"pair": "Gd–Gd", "distance_Å": 3.92, "neighbours": 2, "spins": "parallel", "J_meV": -0.14}, {"pair": "Gd–Gd", "distance_Å": 4.31, "neighbours": 2, "spins": "parallel", "J_meV": 0.06}, {"pair": "Gd–Gd", "distance_Å": 4.39, "neighbours": 2, "spins": "opposed", "J_meV": -0.05}]}, "ground_state": {"method": "r²SCAN", "program": "dft", "energy_above_hull_meV_per_atom": 70, "magnetic_order": "antiferromagnetic"}, "notes_on_the_results": {"notes": ["They are fitted to E = −Σ J e·e over pairs of unit vectors, so a positive J favours parallel spins. There are 7 couplings, out to 4.4 Å, which take in those of longer bonds. Of the couplings, 1 is too small to tell from none, and taken as none. The fit misses the energies by 0.01 meV per spin, where those energies span 2.5 meV per spin.", "All of one atom's couplings add up to: Gd +2.34 meV. In such a sum each counts as positive where it favours this order. In the model, parallel spins lie 2.5 meV per spin above this order, with the structure held.", "In the model this order is stable against every small turn, so no spiral, canting or other order lies lower.", "The remaining notes are on the crystal's structure and ground state.", "The crystal lies 70 meV per atom above another structure of this formula, one built by analogy with a form of La₂NF₃, in space group C2/m."]}, "run_times": {"this_property": ["r²SCAN single point, 9 runs (spin-polarised): from 14 s (12 atoms, 72 k-points) to 71 s (24 atoms, 36 k-points) on 4 vCPUs (Intel Xeon), summing to 4.9 min.", "r²SCAN single point, 4 runs (24 atoms, 30 k-points, spin-polarised): 9 to 22 s each on 16 vCPUs (Intel Xeon), summing to 53 s.", "UppASD, classical Heisenberg Monte Carlo temperature scan with the model's ground state and spin waves (4 spins and 20 couplings per cell, supercells of some thousands of spins): 21 s on 16 vCPUs (AMD EPYC).", "Together these used 39 vCPU-minutes."]}}